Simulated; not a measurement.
{"formula": "Sr2O(CN2)", "space_group": "R-3m", "property": "lattice thermal conductivity", "of": {"temperature_K": 600}, "method": {"name": "the phonons' Boltzmann equation with three-phonon, four-phonon and isotope scattering, and wave-like tunnelling between branches, on forces from r²SCAN", "program": "The DFT code, phono3py 4.13 and FourPhonon 1.3, with our own scripts for the force constants", "known_error": "In our tests near 300 K, some in PBEsol, crystals that were too anharmonic for this method or had imaginary modes came out at 0.3 to 4 times the measured value."}, "notes": ["The crystal is taken as perfectly ordered, and any mixing of its elements on one kind of site, as in a solid solution, would usually lower the conductivity, and greatly if their masses differ widely.", "Wavevectors q are in the reciprocal axes of the conventional cell.", "The remaining notes are on the crystal's structure and ground state.", "The gap in r²SCAN is typically 20 to 30% too narrow, by our tests."], "caution": "Some of these results are doubtful; see the notes after them.", "values": {"conductivity_W_per_m_K": null}, "structure": {"cell": {"a": 3.806, "c": 24.217}, "sites": [["Sr", "6c", 0, 0, 0.2268], ["C", "3a", 0, 0, 0], ["O", "3b", 0, 0, 0.5], ["N", "6c", 0, 0, 0.0507]], "relaxed_in": "r²SCAN", "starting_structure": "a calculated one, made by putting other elements into a structure from the Materials Project or the Crystallography Open Database and relaxing it with the learned potential PET-OMat"}, "ground_state": {"method": "r²SCAN", "program": "dft", "energy_above_hull_meV_per_atom": 27, "magnetic_order": "none"}, "notes_on_the_results": {"notes": ["The conductivity isn't settled, since at 600 K the calculated widths of its phonons are on average 11.9% of their frequencies, and we trust this perturbation theory only up to 8%. Without four-phonon scattering, whose calculated rates are unsure once they are so high, the mean width would be 7.7%. The fitted force constants give no imaginary phonon.", "The solution itself came to 2.26 W/(m K), as a mean over directions. That and the figures below may be far off, and count as no values. In our tests, crystals that were too anharmonic mostly came out at 0.4 to 0.9 times their measured conductivities, but CuI at 4 times. The force constants were fitted to the forces in 124 randomly displaced supercells, with Born charges found by perturbation theory with r²SCAN.", "By direction, the solution came to 1.79 W/(m K) in the plane of a and b, and 3.20 along c.", "The heat capacity is 2.17 MJ/(m³ K). In displacements as large as classical thermal motion's, the cubic forces are 24% of the harmonic ones. The strongest bonds set that figure, which says little of a loosely held atom. Over all the modes, most of which carry little heat, the phonons' widths are on average 11.9% of their frequencies, and would be 7.7% without four-phonon scattering. Four-phonon collisions make 34% of the scattering of those that carry the heat.", "Half of the heat is carried by phonons below 68 cm⁻¹, and nine tenths below 168, in a spectrum that reaches 2213 and whose widest gap runs from 1331 to 2038. Half is carried by free paths of over 5.8 nm, in modes that hold 2.0% of the heat capacity. Half is carried by phonons that are faster than 2.7 km/s, and half by those that live longer than 1.9 ps. These medians follow whichever modes still carry the heat, so more scattering can raise them.", "By frequency, in steps of 25 cm⁻¹ from zero, the shares of the heat are 10, 27, 18, 12, 14, 6, 5, 3, 0 and 1%, with 4% above 250. By branch, counted from the lowest at each wavevector, the first 6 carry 17, 25, 24, 12, 9 and 7%, and the other 12 together 6%.", "These are the 8 modes with the largest shares of the heat on this mesh of 2,025 wavevectors, each with its number of equivalent wavevectors, its frequency, speed and lifetime, and their joint share: branch 3 at q = (0, 0, 1/3), ×2, 30 cm⁻¹, 6.5 km/s, 43 ps, 6.2%; branch 3 at q = (1/15, 0, 0), ×6, 35 cm⁻¹, 5.2 km/s, 9.2 ps, 3.8%; branch 2 at q = (0, 1/15, 1/3), ×6, 25 cm⁻¹, 3.6 km/s, 18 ps, 2.8%; branch 3 at q = (0, 1/15, 1/3), ×6, 41 cm⁻¹, 4.8 km/s, 7.7 ps, 2.1%; branch 3 at q = (1/15, 0, 1/3), ×6, 42 cm⁻¹, 5.1 km/s, 5.5 ps, 1.7%; branch 2 at q = (1/15, 0, 1/3), ×6, 24 cm⁻¹, 3.6 km/s, 11 ps, 1.7%; branch 1 at q = (1/15, 0, 0), ×6, 11 cm⁻¹, 2.1 km/s, 24 ps, 1.7%; branch 1 at q = (1/15, 1/15, 1/3), ×12, 31 cm⁻¹, 3.4 km/s, 5.2 ps, 1.2%. The modes nearest Γ also stand for the longer waves that the mesh misses, so their shares, and those of the lowest frequencies, depend on the mesh. The four-phonon rates are sampled at random, so the lifetime and share of a mode that is scattered mostly that way can be far off.", "It would be 55% higher without four-phonon scattering, the same with one isotope of each element, and the same by relaxation times, which treat every collision as resisting the flow. Tunnelling between modes gives 29% of it, or 0.66 W/(m K), which is left out of the shares of the heat above. Our own correction for the longest sound waves, which phono3py's mesh samples poorly, gives 6% of the conductivity. In grains of 100 nm, whose walls scatter every phonon, it is 2.02 W/(m K), or 89% as much. That includes 0.66 W/(m K) of tunnelling, which was calculated again with the walls' scattering added to the modes' widths. Of the heat in those grains, tunnelling aside, half is carried below 80 cm⁻¹ and nine tenths below 176, and the lowest three branches carry 61%. With tunnelling, the conductivity within such a grain is 1.64 W/(m K) along a, 1.64 along b and 2.78 along c. Tunnelling isn't calculated again for the mean values without four-phonon scattering and with one isotope of each element, but is held at 0.66 W/(m K).", "By the fitted force constants, the lowest optical mode at Γ is 76 cm⁻¹, moving the atoms mostly perpendicular to c, with 88% of its kinetic energy on Sr and 12% on N; and the lowest mode of the waves that double the cell, at q = (0, 0, 3/2), is 28 cm⁻¹, moving the atoms mostly perpendicular to c, with 81% of its kinetic energy on Sr and 13% on N. Under 40 cm⁻¹ the fit can be off by tens of cm⁻¹, and can hide a weak instability. A mode can be low because its atoms are heavy, so these shares needn't show which atom is held most loosely.", "At 600 K its phonons are strongly damped. Heat then also shifts their frequencies, which is left out, and can change the value by a third or more.", "A separate calculation of its harmonic spectrum, by frozen waves, found no imaginary mode at its own wavevectors."]}, "run_times": {"this_property": ["Drawing of randomly displaced supercells: 1 s on 4 vCPUs (AMD EPYC).", "r²SCAN single point, 128 runs: from 5 s (18 atoms, 2×2×2 k-mesh) to 15 s (30 atoms, 8 k-points) on 4 vCPUs (AMD EPYC), summing to 22 min.", "r²SCAN DFPT permittivity and Born charges with their ground state (6 atoms, 100 k-points, further k-points of its own for the field's response): 15 s on 4 vCPUs (AMD EPYC).", "phono3py and FourPhonon, phonon Boltzmann transport with three-phonon scattering and randomly sampled four-phonon processes, after a fit of force constants to given forces (6 atoms, 2,025 three-phonon q-points): 3.0 min on 16 vCPUs (AMD EPYC).", "Together these used 2.3 vCPU-hours."]}}